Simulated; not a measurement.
{"series": "Guests as interstitials at the coincidence interface of tetragonal MoSi2(110) with bcc Ta(110)", "what_changes": "the guest", "about": "These values are gathered from the members' own records, and the series may have further members that aren't given here. A pair of members is compared in the methods that have both. The methods disagree on it if two put it in opposite orders, each by more than any stated margin, and it's otherwise too close to tell if one is within that margin. Signs are counted likewise. A percentage is null where the mean size is within the margin. Agreement between methods doesn't show that they're right.", "quantities": [{"quantity": "segregation energy, in eV: the guest's lowest form at the interface less its lowest in the bulk, so negative where it's bound", "methods_and_checks": ["r²SCAN relaxations, from a learned potential's search, with the other methods as single points on those structures, scaled to their own lattices. They're at 0 K, with one guest in a small periodic cell. A guest is kept to its named sort of site, in the bulk too, though it may prefer another. In our tests on 6 cases at interfaces, twice the area moved the lowest segregation energy by 0.04 eV on average (8% of the mean size, and at most 0.11 eV), and the change in the work of separation by 0.07 eV on average (8% of the mean size, and at most 0.18 eV). Harder searches on other potentials found a form over 0.05 eV lower, in the bulk or at the interface, in none of 20 random cases, and on the faces in 4 of 20. None of those tests had a compound wire or SiO2. An added guest in a conducting compound has many forms. The perfect crystal's energy, from which a segregation energy counts, is corrected to a cell of 432 sites, by a method's own change there, or else by that of r²SCAN (or RPBE, for RPBE+D4). In MoSi2 and WSi2 a defect's energy can converge slowly with the cell's size. So a weak binding's sign may differ at a lower coverage. Too few measurements could be compared to pass or fail our segregation energies at interfaces. Against the only one, a loosely measured enthalpy at Al's interface with Al₂O₃, r²SCAN bound the guest too weakly, by 57% of the measured size."], "members": [{"member": "H as an interstitial", "note": "In its lowest form at the interface the guest has slipped into or just under the first layer of the Ta, and deeper places there may be lower still.", "r²SCAN": -1.63, "PBEsol": -1.48, "RPBE": -1.46}, {"member": "B as an interstitial", "r²SCAN": -2.24, "PBEsol": -2.17, "RPBE": -2.1}, {"member": "C as an interstitial", "r²SCAN": -4.91, "PBEsol": -4.69, "RPBE": -4.53}, {"member": "N as an interstitial", "r²SCAN": -5.37, "PBEsol": -5.01, "RPBE": -4.81}, {"member": "O as an interstitial", "r²SCAN": -5.04, "PBEsol": -4.69, "RPBE": -4.48}, {"member": "F as an interstitial", "r²SCAN": -4.12, "PBEsol": -4.01, "RPBE": -3.68}], "agreement": {"margin": 0.05, "all methods": {"on_each_member's_sign": {"agree": 6, "disagree": 0}, "on_each_pair's_order": {"agree": 14, "disagree": 0, "too_close_to_tell": 1}}, "PBEsol against r²SCAN": {"on_each_member's_sign": {"agree": 6, "disagree": 0}, "on_each_pair's_order": {"agree": 14, "disagree": 0, "too_close_to_tell": 1}, "mean_difference": 0.21, "mean_absolute_difference_as_percent_of_the_mean_size": 5.4, "mean_absolute_difference_in_changes_between_members_as_percent_of_their_mean_size": 8.0}, "RPBE against r²SCAN": {"on_each_member's_sign": {"agree": 6, "disagree": 0}, "on_each_pair's_order": {"agree": 14, "disagree": 0, "too_close_to_tell": 1}, "mean_difference": 0.375, "mean_absolute_difference_as_percent_of_the_mean_size": 9.7, "mean_absolute_difference_in_changes_between_members_as_percent_of_their_mean_size": 11.9}}}, {"quantity": "change in the ideal work of separation, in eV for each guest, when the interface is parted into two free faces, with the guest on the face of the wire", "methods_and_checks": ["r²SCAN relaxations, from a learned potential's search, with the other methods as single points on those structures, scaled to their own lattices. They're at 0 K, with one guest in a small periodic cell. A guest is kept to its named sort of site, in the bulk too, though it may prefer another. In our tests on 6 cases at interfaces, twice the area moved the lowest segregation energy by 0.04 eV on average (8% of the mean size, and at most 0.11 eV), and the change in the work of separation by 0.07 eV on average (8% of the mean size, and at most 0.18 eV). Harder searches on other potentials found a form over 0.05 eV lower, in the bulk or at the interface, in none of 20 random cases, and on the faces in 4 of 20. None of those tests had a compound wire or SiO2. An added guest in a conducting compound has many forms. This sort missed its lab check, of the sign of a guest's effect on adhesion. With the guest in the lowest form that counted on either face, r²SCAN (in some cases r²SCAN+rVV10) had the right sign in 12 of 13 cases where it lowers a measured adhesion, and in 6 of 11 where it raises one (3 of 11 before we found values on oxides' faces unsound, and stopped counting them). With the guest kept on the wire's face those were 9 of 13 and 9 of 11. Most of the measurements are loose, and a bare face can be far more reactive than a real one."], "members": [{"member": "H as an interstitial", "note": "In its lowest form at the interface the guest has slipped into or just under the first layer of the Ta, and deeper places there may be lower still. The clean MoSi2 parts more easily within itself, so this isn't where the joint would break, and its own atoms may also gain by staying on the other face.", "r²SCAN": 0.1, "PBEsol": 0.11, "RPBE": 0.03}, {"member": "B as an interstitial", "note": "The clean MoSi2 parts more easily within itself, so this isn't where the joint would break, and its own atoms may also gain by staying on the other face.", "r²SCAN": 0.69, "PBEsol": 0.81, "RPBE": 0.59}, {"member": "C as an interstitial", "note": "The clean MoSi2 parts more easily within itself, so this isn't where the joint would break, and its own atoms may also gain by staying on the other face.", "r²SCAN": 0.72, "PBEsol": 0.91, "RPBE": 0.68}, {"member": "N as an interstitial", "note": "The clean MoSi2 parts more easily within itself, so this isn't where the joint would break, and its own atoms may also gain by staying on the other face.", "r²SCAN": 0.74, "PBEsol": 0.91, "RPBE": 0.67}, {"member": "O as an interstitial", "note": "The clean MoSi2 parts more easily within itself, so this isn't where the joint would break, and its own atoms may also gain by staying on the other face.", "r²SCAN": 0.37, "PBEsol": 0.31, "RPBE": 0.03}], "agreement": {"margin": 0.05, "all methods": {"on_each_member's_sign": {"agree": 3, "disagree": 0, "too_close_to_tell": 2}, "on_each_pair's_order": {"agree": 6, "disagree": 0, "too_close_to_tell": 4}}, "PBEsol against r²SCAN": {"on_each_member's_sign": {"agree": 5, "disagree": 0}, "on_each_pair's_order": {"agree": 7, "disagree": 0, "too_close_to_tell": 3}, "mean_difference": 0.086, "mean_absolute_difference_as_percent_of_the_mean_size": 21.0, "mean_absolute_difference_in_changes_between_members_as_percent_of_their_mean_size": 40.5}, "RPBE against r²SCAN": {"on_each_member's_sign": {"agree": 3, "disagree": 0, "too_close_to_tell": 2}, "on_each_pair's_order": {"agree": 6, "disagree": 0, "too_close_to_tell": 4}, "mean_difference": -0.124, "mean_absolute_difference_as_percent_of_the_mean_size": 23.7, "mean_absolute_difference_in_changes_between_members_as_percent_of_their_mean_size": 38.7}}}, {"quantity": "change in the ideal work of separation, in eV for each guest, when the interface is parted into two free faces, with the guest on the face of the other material", "methods_and_checks": ["r²SCAN relaxations, from a learned potential's search, with the other methods as single points on those structures, scaled to their own lattices. They're at 0 K, with one guest in a small periodic cell. A guest is kept to its named sort of site, in the bulk too, though it may prefer another. In our tests on 6 cases at interfaces, twice the area moved the lowest segregation energy by 0.04 eV on average (8% of the mean size, and at most 0.11 eV), and the change in the work of separation by 0.07 eV on average (8% of the mean size, and at most 0.18 eV). Harder searches on other potentials found a form over 0.05 eV lower, in the bulk or at the interface, in none of 20 random cases, and on the faces in 4 of 20. None of those tests had a compound wire or SiO2. An added guest in a conducting compound has many forms. This sort missed its lab check, of the sign of a guest's effect on adhesion. With the guest in the lowest form that counted on either face, r²SCAN (in some cases r²SCAN+rVV10) had the right sign in 12 of 13 cases where it lowers a measured adhesion, and in 6 of 11 where it raises one (3 of 11 before we found values on oxides' faces unsound, and stopped counting them). With the guest kept on the wire's face those were 9 of 13 and 9 of 11. Most of the measurements are loose, and a bare face can be far more reactive than a real one."], "members": [{"member": "H as an interstitial", "note": "In its lowest form at the interface the guest has slipped into or just under the first layer of the Ta, and deeper places there may be lower still. The clean MoSi2 parts more easily within itself, so this isn't where the joint would break, and its own atoms may also gain by staying on the other face.", "r²SCAN": -0.66, "PBEsol": -0.56, "RPBE": -0.64}, {"member": "B as an interstitial", "note": "The clean MoSi2 parts more easily within itself, so this isn't where the joint would break, and its own atoms may also gain by staying on the other face.", "r²SCAN": -0.09, "PBEsol": 0.1, "RPBE": -0.09}, {"member": "C as an interstitial", "note": "The clean MoSi2 parts more easily within itself, so this isn't where the joint would break, and its own atoms may also gain by staying on the other face.", "r²SCAN": -0.9, "PBEsol": -0.66, "RPBE": -0.83}, {"member": "N as an interstitial", "note": "The clean MoSi2 parts more easily within itself, so this isn't where the joint would break, and its own atoms may also gain by staying on the other face.", "r²SCAN": -1.05, "PBEsol": -0.83, "RPBE": -0.98}, {"member": "O as an interstitial", "note": "The clean MoSi2 parts more easily within itself, so this isn't where the joint would break, and its own atoms may also gain by staying on the other face.", "r²SCAN": -1.29, "PBEsol": -1.15, "RPBE": -1.44}], "agreement": {"margin": 0.05, "all methods": {"on_each_member's_sign": {"agree": 4, "disagree": 1}, "on_each_pair's_order": {"agree": 10, "disagree": 0}}, "PBEsol against r²SCAN": {"on_each_member's_sign": {"agree": 4, "disagree": 1}, "on_each_pair's_order": {"agree": 10, "disagree": 0}, "mean_difference": 0.178, "mean_absolute_difference_as_percent_of_the_mean_size": 22.3, "mean_absolute_difference_in_changes_between_members_as_percent_of_their_mean_size": 12.9}, "RPBE against r²SCAN": {"on_each_member's_sign": {"agree": 5, "disagree": 0}, "on_each_pair's_order": {"agree": 10, "disagree": 0}, "mean_difference": 0.002, "mean_absolute_difference_as_percent_of_the_mean_size": 7.8, "mean_absolute_difference_in_changes_between_members_as_percent_of_their_mean_size": 18.3}}}]}